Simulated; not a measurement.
{"material": "amorphous SiO₂/largely crystalline HfO₂ with an oxide layer of 75% Ce and 25% Gd", "family": "dipole layers between amorphous silica and largely crystalline hafnia", "design": {"dopant": "Ce", "codopant": "Gd", "share": 25}, "added_cations_1e14_per_cm2": {"Ce": 5.44, "Gd": 1.81}, "method": "Learned potentials made this structure. NEP89 quenched the two films, and PET-MAD relaxed them, and then, with every mass set to 25 u, melted the middle of the stack at 5000 K, held it at 3200 K for 4.5 ps, cooled it to 1400 K in 9 ps and then to 100 K, and relaxed it. r²SCAN in VASP at 420 eV (PAW, Γ point, dipole correction) then relaxed it for up to 12 steps, towards 0.12 eV/Å. Atoms tagged 0 stayed where the potentials put them, and those tagged 2 moved as one body. A threshold shift is the vacuum step of a blank, which is the same stack with a layer of HfO₂, less this stack's. The learned potential is poor for open 4f shells, so it melted Y in place of Gd, and only the DFT relaxation tells the two apart. There Gd is trivalent, with its 4f electrons held in the core, so their levels are left out of the gap. Our DFT code has no PAW file of Eu, Gd or Yb with 4f in the core, so VASP calculated these cells. The undoped ones are our DFT code's.", "check_against_measurements": "This method missed its check: for six elements, differences between mean shifts were 0.32 V off, where 0.25 was allowed and predicting no change gives 0.44. That supports a large change's direction, and not its size. The other quantities are unchecked. No measured shift was compared for Ce. Measured with Gd alone, in other stacks: about −0.35 V from a cap of unknown dose, though +0.11 V without the gate's silicon overlayer (Caraveo-Frescas et al., Applied Physics Letters, 2012).", "limits": "There is no silicon channel, gate metal or fixed charge, and the layer was put at the interface by hand. The potentials have no explicit long-range electrostatics. PET-MAD's energies favour large dipoles more than r²SCAN's do, so it probably exaggerates differences between layers. The slab's free faces can set its gap. The melt's height is fixed by an assumed volume for each oxide, which the added thickness mostly repeats.", "note": "This is one small glass. Its step scatters from glass to glass by 0.6 to 1.2 V, depending on the layer, so only the mean of many is a prediction. A state's shares are of its weight inside VASP's PAW spheres, and another division would give other shares.", "zero_of_the_shifts": "The blank only adds HfO₂ to HfO₂, which should shift nothing, yet its vacuum step lies 0.26 ± 0.05 V from that of the stack with no layer, for an unknown cause. So the zero of these shifts is unsure by about that much, and those from the blank were mostly more negative than the measured ones.", "threshold_shift_of_all_cells_V": {"mean": -0.508, "standard_error": 0.065, "cells": 121, "mean_from_the_stack_with_no_layer": -0.233}, "r2SCAN": {"vacuum_step_hafnia_less_silica_eV": -1.423, "slab_gap_eV": 1.381, "highest_filled_state_shares": {"O": 0.88, "Si": 0.0, "Hf": 0.07, "Ce": 0.04, "Gd": 0.01}, "lowest_empty_state_shares": {"O": 0.01, "Si": 0.0, "Hf": 0.0, "Ce": 0.99, "Gd": 0.0}, "threshold_shift_V": -0.07, "largest_force_left_eV_per_angstrom": 0.086, "dopants": {"Ce": {"effective_coordination_number": 5.46, "oxygen_bond_angstrom": 2.234, "share_of_its_oxygens_on_Si": 0.1, "share_of_its_oxygens_on_Hf": 0.93}, "Gd": {"effective_coordination_number": 5.37, "oxygen_bond_angstrom": 2.281, "share_of_its_oxygens_on_Si": 0.46, "share_of_its_oxygens_on_Hf": 0.62}}, "Si_O_Si_bridges": 44, "oxygens_on_one_Si": 8, "O_O_bonds": 0}, "HSE06_on_that_structure": {"slab_gap_eV": 2.886}, "structure_from_the_learned_potentials": {"cell_angstrom": [10.5, 10.5, 29.0], "elements": "O Si Si O O Si Si O O Si O O Si O O O O O Si O O O O O O O O O Si O O Si O O O Si Si O O O Si O O O Si O O Si O O Si Si Si O Si O O O O Si O O Si Si Si O Si Si O O O O Hf Hf O Hf Hf O O O Hf Hf O O O O O O O O O O Hf O O O Hf Hf Hf O O O O O O Hf O Hf O O O O O O O O O Hf Hf Hf O O O Hf O O O Hf O O Hf Hf Hf O O Hf O O Hf O O Hf O Hf O Ce O Ce Gd O O O O O Ce O Ce Ce Gd O O O O O O Ce O", "tags": "10001011111010010011000010101010111011110000100001011100011010100010011012111211221212221212222112122111222112121122222121111112121121222211112211111111111111111111111", "positions_angstrom": [[10.441, 0.182, 9.669], [2.773, 7.508, 5.92], [5.548, 6.995, 6.724], [3.584, 1.217, 7.665], [2.112, 1.833, 9.697], [3.217, 6.475, 8.43], [10.293, 4.27, 10.131], [2.057, 0.056, 14.069], [4.025, 0.227, 10.217], [4.426, 0.317, 11.781], [7.537, 2.646, 8.989], [2.497, 7.604, 7.519], [2.798, 1.565, 14.031], [8.548, 8.969, 5.762], [0.393, 4.509, 6.498], [8.529, 0.278, 12.411], [6.854, 7.806, 7.236], [10.115, 5.268, 8.861], [3.613, 1.494, 9.265], [4.998, 6.916, 14.547], [9.142, 8.653, 8.332], [6.147, 5.694, 5.962], [2.276, 0.732, 5.532], [8.913, 0.657, 7.299], [8.125, 9.458, 17.965], [10.33, 0.14, 5.155], [1.152, 9.198, 12.239], [8.212, 4.478, 7.206], [0.62, 1.534, 10.297], [4.796, 1.503, 5.382], [9.083, 4.566, 11.156], [2.027, 4.667, 6.452], [3.015, 6.429, 10.042], [10.212, 2.728, 9.648], [4.787, 2.544, 9.719], [0.05, 9.358, 8.752], [6.096, 3.399, 9.255], [1.498, 2.509, 14.245], [3.716, 1.513, 12.653], [3.896, 9.435, 12.464], [6.69, 4.342, 6.663], [7.545, 0.778, 5.038], [4.416, 7.71, 5.768], [2.776, 3.269, 6.042], [7.469, 0.95, 11.371], [5.593, 3.934, 7.805], [2.401, 5.958, 5.484], [9.656, 5.201, 7.314], [9.346, 6.672, 6.703], [7.476, 2.51, 11.7], [8.824, 0.057, 5.767], [2.193, 5.696, 11.272], [0.417, 8.073, 11.287], [0.787, 8.294, 9.726], [1.202, 10.078, 5.86], [2.55, 5.073, 7.94], [4.798, 6.534, 8.084], [9.336, 8.104, 11.568], [3.09, 5.382, 12.561], [6.364, 1.635, 5.796], [6.483, 4.487, 10.389], [6.475, 1.238, 7.378], [7.567, 4.163, 11.603], [3.366, 1.736, 6.149], [7.773, 1.135, 8.361], [0.888, 9.844, 7.45], [2.466, 9.217, 13.194], [8.456, 7.984, 7.028], [6.737, 3.186, 5.55], [2.679, 8.085, 14.281], [7.653, 0.368, 9.824], [1.851, 8.677, 5.266], [4.433, 2.798, 19.953], [4.619, 2.068, 23.536], [10.08, 1.682, 19.771], [6.654, 5.759, 18.603], [1.215, 2.907, 19.813], [2.868, 0.92, 23.96], [1.259, 1.846, 17.9], [9.827, 9.437, 20.221], [2.866, 9.986, 22.432], [6.371, 9.984, 22.431], [9.973, 4.266, 16.372], [4.618, 3.321, 21.954], [2.812, 1.823, 20.318], [6.371, 8.611, 23.901], [9.869, 8.61, 23.912], [8.13, 8.573, 21.949], [4.928, 9.634, 17.958], [2.866, 6.172, 23.961], [6.639, 7.151, 16.839], [4.619, 0.596, 22.145], [9.866, 4.73, 22.437], [8.118, 5.849, 22.141], [6.37, 0.919, 23.959], [2.894, 9.696, 20.311], [8.018, 8.522, 19.822], [4.618, 7.319, 23.532], [8.157, 8.38, 16.207], [1.11, 8.573, 21.949], [8.121, 3.323, 21.952], [3.347, 7.319, 19.368], [6.115, 2.01, 16.474], [6.451, 9.798, 20.331], [1.118, 0.6, 22.143], [2.865, 4.732, 22.439], [4.617, 5.846, 22.146], [9.884, 5.37, 18.087], [6.246, 4.432, 20.184], [6.37, 3.361, 23.907], [6.023, 1.724, 19.306], [8.121, 0.6, 22.14], [0.996, 6.748, 18.238], [3.76, 3.197, 18.144], [1.117, 3.321, 21.956], [2.864, 8.612, 23.9], [6.368, 6.171, 23.959], [8.121, 2.066, 23.534], [6.368, 4.733, 22.436], [6.531, 0.552, 17.651], [4.62, 8.571, 21.949], [9.418, 9.249, 14.718], [2.682, 4.321, 16.038], [3.247, 5.749, 14.523], [1.156, 4.244, 18.235], [0.694, 9.408, 17.628], [8.305, 1.483, 17.972], [8.12, 7.319, 23.532], [9.919, 4.361, 20.143], [9.864, 3.358, 23.91], [0.982, 3.099, 16.268], [4.559, 3.181, 16.278], [1.115, 7.32, 23.533], [2.916, 4.474, 20.287], [9.865, 6.167, 23.961], [9.869, 9.981, 22.434], [9.868, 0.916, 23.962], [1.116, 5.847, 22.145], [4.678, 8.782, 19.804], [8.578, 6.741, 19.11], [6.555, 9.709, 15.776], [10.173, 0.659, 17.853], [2.868, 3.361, 23.912], [1.118, 2.066, 23.538], [7.234, 4.872, 12.975], [0.931, 7.699, 15.945], [9.479, 6.928, 16.603], [8.13, 2.832, 19.7], [6.634, 5.47, 14.938], [7.645, 7.371, 14.395], [5.333, 4.993, 17.292], [8.047, 4.384, 18.131], [1.056, 6.72, 11.803], [3.68, 1.615, 15.353], [4.802, 8.432, 15.995], [6.156, 7.36, 19.718], [1.281, 8.465, 19.603], [7.906, 8.709, 12.953], [10.348, 0.764, 13.772], [0.547, 1.499, 11.876], [1.29, 4.46, 10.736], [4.81, 4.332, 14.654], [6.059, 0.252, 11.911], [10.234, 1.356, 15.937], [1.188, 6.106, 14.844], [3.02, 5.463, 18.228], [3.175, 6.984, 16.511]]}, "structure_after_r2SCAN": {"cell_angstrom": [10.5, 10.5, 29.0], "elements": "O Si Si O O Si Si O O Si O O Si O O O O O Si O O O O O O O O O Si O O Si O O O Si Si O O O Si O O O Si O O Si O O Si Si Si O Si O O O O Si O O Si Si Si O Si Si O O O O Hf Hf O Hf Hf O O O Hf Hf O O O O O O O O O O Hf O O O Hf Hf Hf O O O O O O Hf O Hf O O O O O O O O O Hf Hf Hf O O O Hf O O O Hf O O Hf Hf Hf O O Hf O O Hf O O Hf O Hf O Ce O Ce Gd O O O O O Ce O Ce Ce Gd O O O O O O Ce O", "tags": "10001011111010010011000010101010111011110000100001011100011010100010011012111211221212221212222112122111222112121122222121111112121121222211112211111111111111111111111", "positions_angstrom": [[10.432, 0.142, 9.697], [2.773, 7.508, 5.92], [5.548, 6.995, 6.724], [3.584, 1.217, 7.665], [2.204, 1.648, 9.807], [3.217, 6.475, 8.43], [10.359, 4.179, 10.04], [2.211, -0.195, 13.98], [4.215, 0.088, 10.058], [4.506, 0.061, 11.643], [7.566, 2.634, 8.981], [2.497, 7.604, 7.519], [2.956, 1.3, 13.935], [8.548, 8.969, 5.762], [0.393, 4.509, 6.498], [8.576, 0.061, 12.343], [6.854, 7.806, 7.236], [10.115, 5.268, 8.861], [3.684, 1.414, 9.259], [5.156, 6.631, 14.417], [9.142, 8.653, 8.332], [6.147, 5.694, 5.962], [2.276, 0.732, 5.532], [8.913, 0.657, 7.299], [8.294, 9.172, 17.819], [10.33, 0.14, 5.155], [1.11, 9.068, 12.226], [8.212, 4.478, 7.206], [0.652, 1.494, 10.255], [4.796, 1.503, 5.382], [9.158, 4.331, 11.098], [2.027, 4.667, 6.452], [3.041, 6.423, 10.037], [10.354, 2.672, 9.448], [4.814, 2.502, 9.715], [0.05, 9.358, 8.752], [6.107, 3.369, 9.248], [1.68, 2.26, 14.163], [3.817, 1.252, 12.532], [3.879, 9.169, 12.21], [6.69, 4.342, 6.663], [7.545, 0.778, 5.038], [4.416, 7.71, 5.768], [2.776, 3.269, 6.042], [7.497, 0.749, 11.333], [5.593, 3.934, 7.805], [2.401, 5.958, 5.484], [9.656, 5.201, 7.314], [9.346, 6.672, 6.703], [7.467, 2.307, 11.639], [8.824, 0.057, 5.767], [2.236, 5.602, 11.215], [0.399, 7.944, 11.234], [0.783, 8.251, 9.695], [1.202, 10.078, 5.86], [2.55, 5.073, 7.94], [4.798, 6.534, 8.084], [9.318, 7.937, 11.521], [3.173, 5.219, 12.45], [6.364, 1.635, 5.796], [6.535, 4.41, 10.416], [6.475, 1.238, 7.378], [7.648, 3.95, 11.554], [3.366, 1.736, 6.149], [7.773, 1.135, 8.361], [0.888, 9.844, 7.45], [2.52, 8.974, 13.063], [8.456, 7.984, 7.028], [6.737, 3.186, 5.55], [2.766, 7.801, 14.098], [7.646, 0.284, 9.76], [1.851, 8.677, 5.266], [4.605, 2.455, 19.782], [4.792, 1.717, 23.349], [10.257, 1.359, 19.599], [6.807, 5.449, 18.488], [1.401, 2.568, 19.645], [3.04, 0.568, 23.773], [1.452, 1.518, 17.755], [9.999, 9.098, 20.044], [3.038, 9.634, 22.245], [6.544, 9.632, 22.244], [10.114, 3.945, 16.238], [4.791, 2.97, 21.767], [2.989, 1.484, 20.137], [6.543, 8.26, 23.714], [10.042, 8.259, 23.725], [8.302, 8.222, 21.762], [5.137, 9.347, 17.804], [3.039, 5.821, 23.774], [6.786, 6.871, 16.746], [4.791, 0.245, 21.958], [10.039, 4.379, 22.25], [8.291, 5.497, 21.954], [6.542, 0.568, 23.772], [3.076, 9.354, 20.139], [8.179, 8.209, 19.664], [4.791, 6.967, 23.346], [8.31, 8.065, 16.115], [1.283, 8.221, 21.762], [8.294, 2.972, 21.765], [3.548, 7.044, 19.096], [6.319, 1.737, 16.293], [6.625, 9.483, 20.16], [1.29, 0.248, 21.956], [3.038, 4.38, 22.252], [4.79, 5.494, 21.959], [10.034, 5.059, 17.923], [6.402, 4.099, 20.012], [6.543, 3.009, 23.72], [6.2, 1.406, 19.107], [8.293, 0.248, 21.954], [1.149, 6.424, 18.065], [3.94, 2.853, 17.984], [1.29, 2.97, 21.77], [3.037, 8.26, 23.714], [6.541, 5.819, 23.772], [8.293, 1.715, 23.347], [6.541, 4.381, 22.249], [6.718, 0.268, 17.461], [4.792, 8.22, 21.762], [9.49, 8.972, 14.605], [2.866, 4.011, 15.924], [3.425, 5.453, 14.399], [1.294, 3.913, 18.078], [0.843, 9.08, 17.456], [8.484, 1.169, 17.797], [8.293, 6.967, 23.345], [10.074, 4.042, 19.969], [10.037, 3.007, 23.723], [1.148, 2.805, 16.155], [4.731, 2.869, 16.141], [1.288, 6.968, 23.346], [3.087, 4.129, 20.108], [10.038, 5.816, 23.774], [10.041, 9.629, 22.247], [10.041, 0.564, 23.775], [1.289, 5.496, 21.958], [4.862, 8.474, 19.641], [8.736, 6.441, 18.941], [6.728, 9.387, 15.593], [10.351, 0.35, 17.712], [3.041, 3.01, 23.725], [1.29, 1.714, 23.352], [7.398, 4.588, 12.969], [1.069, 7.371, 15.759], [9.618, 6.6, 16.44], [8.301, 2.518, 19.524], [6.827, 5.145, 14.917], [7.793, 7.077, 14.305], [5.458, 4.723, 17.174], [8.184, 4.104, 17.962], [1.085, 6.611, 11.756], [3.869, 1.314, 15.234], [4.954, 8.097, 15.909], [6.33, 7.055, 19.585], [1.451, 8.131, 19.426], [7.913, 8.529, 12.959], [10.458, 0.539, 13.654], [0.468, 1.543, 11.823], [1.354, 4.377, 10.636], [4.958, 4.043, 14.532], [6.124, -0.023, 11.877], [10.411, 1.078, 15.832], [1.364, 5.735, 14.736], [3.172, 5.129, 18.046], [3.309, 6.695, 16.306]]}, "run_times": ["melt and quench of 2 cells with the learned potential PET-MAD, 64 runs (167 atoms): 2,707 to 6,148 s each on 4 vCPUs (AMD EPYC, Intel Xeon).", "r²SCAN relaxation in VASP, 127 runs (167 atoms): 1,610 to 22,745 s each on 16 vCPUs (AMD EPYC, Intel Xeon).", "HSE06 single point in VASP, 4 runs (167 atoms): 1,684 to 2,945 s each on 16 vCPUs (AMD EPYC, Intel Xeon).", "r²SCAN relaxation in VASP, with no result as it passed its time limit: 24,004 s on 16 vCPUs (Intel Xeon)."]}